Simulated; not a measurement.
{"what": "The least recoil energy that knocks Br off a surface, as in sputtering and in the ion step of plasma atomic layer etching", "surface": "amorphous HfO₂ with 6.7 OH per nm², then modified (OH replaced by Br: 4 in the cell, or 3.3 per nm²)", "kick": "It's given to the Br atom, along the outward normal.", "series": "Other records change the material, its ending, the modifier, its coverage, the kicked atoms or the angle.", "method": "Born–Oppenheimer molecular dynamics in plane-wave PAW DFT, with r²SCAN in VASP, a cutoff of 400 eV and no dipole correction. It has Γ alone, Gaussian smearing of 0.08 eV, whose free energy it follows, and the PAW files Br, H, Hf_pv and O.", "search": "The kicked atoms are given one common velocity, and the rest start still, at 0 K. Velocity Verlet moves them on VASP's forces, with no thermostat and a time step that keeps each move under about 0.1 Å. As bonds stretch, the electrons are solved again from spin-polarised starts, and a lower state is taken. A trial near the threshold then goes back to about where that state became the lower. The energy that it still gains is added to the outward motion of the kicked atoms and their ligands. A trial ends once the leading atom has turned back, or has come clear, with whatever it carries, by 2.5 Å more than the covalent radii's sum and at least 4 Å, or by 0.8 Å less once it's over the whole slab and pulled by under 0.2 eV/Å. One that does neither in 1.6 ps or 700 steps, or that nears the slab's next image, counts as not leaving. One that is clear counts as leaving if it has energy to spare. That is its kinetic energy along the normal, less the binding that remains and the numerical drift of the total energy, of which a hot molecule, or one with atoms that weren't kicked, is charged only its rise's share. The binding comes from the slab and the fragment calculated apart, each neutral and as it stands. Kicks are tried until one that takes it off and one that doesn't lie within 6%. That assumes that a stronger kick never does less, which can fail where the atom runs into others or can take them with it. Where that seemed likely, a weaker kick was tried too.", "limits": "This is one site and one direction, and counts only the first flight. What leaves is taken to be neutral, and the electrons stay in their lowest state that was found. Their total spin is free to change, which a real flight may be too quick for, and would then cost more. There are no vibrations, which would spread the threshold, and no spin–orbit coupling, which would lower it for a heavy open-shell atom. It isn't the ion energy at which sputtering begins, since an ion passes on only part of its energy, and that has to be turned outwards.", "check_against_measurements": "Three thresholds in r²SCAN were checked against electron-beam damage. A threshold's largest part is the energy to free an atom, which was checked by 24 elements' cohesive energies, without zero-point or spin–orbit terms. In r²SCAN those are a mean of 0.36 eV (6%) off, and the differences between elements 0.51 eV (25%), of which 94% have the right sign. The three thresholds meet the marks that were set beforehand, and those differences miss theirs, of 20%. Neither check has a surface of this sort, so it's unchecked.", "slab": "Hf₂₈Br₄H₁₀O₅₉, over 119 Å². The slab was cut from a glass that the learned potential PET-MAD-S 1.6 quenched from the melt, and that r²SCAN+rVV10 relaxed to zero stress. Its lower part is held, and carries three split water molecules. That potential placed the water, and annealed the slab, and r²SCAN+rVV10 then chose among several forms. Of the surface before its modification: This is one patch of 1.2 nm² of one glass, whose sites differ from each other and from other patches'. The modified layer is the lowest, in r²SCAN+rVV10 in our DFT code, of those that learned potentials proposed after 5,157 trial structures. A plasma leaves a layer that is less ordered, and often thicker. Its lattice is r²SCAN+rVV10's, from our DFT code. Its free atoms were relaxed in r²SCAN in VASP, to a largest force of 0.03 eV/Å.", "threshold_in_r²SCAN": {"eV": 6.19, "between_eV": [6.186, 6.526], "found": "where the spare energy vanishes, by interpolation", "the_Br_leaves_just_above_it_as": "Br", "ratio_to_the_frozen_removal_energy": 1.19}, "doubts": ["Some of these results are doubtful; see the notes after them."], "the_kicked_atoms": {"about": "In r²SCAN, before the kick. Bonds are judged by distance, up to 1.25 times the covalent radii's sum, but none is counted between a compound's cations, and only one for an H on a non-metal. Bader's charges scatter by about 0.1 e between like atoms.", "kicked_mass_Da": 79.9, "depth_of_the_Br_under_the_highest_atom_Å": 2.0, "bonds_to_the_rest_Å": {"Br–Hf": [2.6, 3.1]}, "Bader_charges_e": {"the_kicked_Br": -0.65, "mean_of_the_atoms_that_hold_it": {"Hf": 2.54}}, "the_slab's_gap_on_these_k_points_eV": 3.97}, "frozen_removal_energy": {"about": "The energy to take the kicked atoms far away with every atom frozen, theirs and the slab's, as single points on the r²SCAN structure. The slab and the free atoms are each neutral, and each the lowest that a few starting spins led to. The other methods start from r²SCAN's electronic states, and only rVV10 has long-range dispersion. Nothing relaxes, so it's more than a desorption energy.", "eV": {"r²SCAN": 5.19, "r²SCAN+rVV10": 5.34, "PBEsol": 5.27, "RPBE": 4.65, "HSE06": 5.05}, "the_methods": "agree that it costs energy", "spread_eV": 0.69, "spread_%_of_r²SCAN's": 13.4, "moments_in_r²SCAN_μB": {"free Br": 1, "the slab that is left": 1.0}}, "trials_in_r²SCAN": [{"kick_eV": 6.186, "outcome": "Br comes clear, but would fall back", "after_fs": 118, "steps_calculated": 79, "highest_rise_Å": 3.28, "kinetic_energy_along_the_normal_eV": 1.64, "binding_that_remains_eV": 1.59, "spare_eV": 0.0, "drift_of_the_total_energy_%_of_the_kick": 0.9}, {"kick_eV": 6.526, "outcome": "Br leaves", "after_fs": 111, "steps_calculated": 74, "highest_rise_Å": 3.26, "kinetic_energy_along_the_normal_eV": 2.0, "binding_that_remains_eV": 1.55, "spare_eV": 0.39, "drift_of_the_total_energy_%_of_the_kick": 0.9}, {"kick_eV": 7.567, "outcome": "Br leaves", "after_fs": 97, "steps_calculated": 65, "highest_rise_Å": 3.27, "kinetic_energy_along_the_normal_eV": 3.02, "binding_that_remains_eV": 1.47, "spare_eV": 1.5, "drift_of_the_total_energy_%_of_the_kick": 0.7}], "the_slowest_flight_that_left": {"about": "In r²SCAN, after the kick of 6.526 eV. The rise, the kinetic energy and the pull are along the normal, for the centre of mass of the kicked atoms with any ligands that hung on them, less any that have broken away. Their moment is that within the PAW spheres, which hold only part of it.", "columns": ["fs", "rise_Å", "kinetic_energy_eV", "the_cell's_potential_energy_eV", "pull_back_eV_per_Å", "moment_μB"], "rows": [[13.3, 0.52, 5.84, 0.68, 2.02, 0.0], [26.8, 1.0, 4.83, 1.63, 2.01, 0.0], [43.3, 1.53, 3.85, 2.56, 1.64, 0.0], [59.8, 2.01, 3.15, 3.23, 1.29, 0.0], [79.3, 2.52, 2.57, 3.8, 0.96, 0.0], [100.3, 3.02, 2.15, 4.22, 0.72, 0.0]], "hardest_pull_eV_per_Å": 2.13, "at_a_rise_of_Å": 0.68, "as_Br_comes_clear": {"angle_from_the_normal_deg": 7, "kinetic_energy_of_its_sideways_motion_eV": 0.03, "kinetic_energy_of_the_slab_eV": 0.2, "largest_move_of_an_atom_of_the_slab_Å": 0.65}}, "least_energy_of_a_particle_that_could_give_the_kick": {"about": "By the kinematics of one elastic head-on collision, from the r²SCAN threshold. They hold only for one direct hit from behind the atom, as by an electron that has crossed a thin foil, and aren't thresholds for a plasma's ions.", "an_ion_eV": {"He": 34.1, "Ne": 9.61, "Ar": 6.96, "Kr": 6.19, "Xe": 6.58}, "an_electron_keV": 190.0}, "tests_of_the_method": {"The frozen removal energy in r²SCAN on a shifted 2×2 mesh": {"eV": 5.21, "difference_eV": 0.02, "difference_%": 0.3}}, "structure": {"about": "In Å, with atoms counted from 0.", "cell": [[11.045, 0.0, 0.0], [-0.301, 10.819, 0.0], [0.0, 0.0, 27.5]], "symbols": ["O", "O", "O", "Hf", "Hf", "O", "O", "O", "Hf", "O", "Hf", "Hf", "O", "O", "O", "O", "O", "Hf", "O", "Hf", "Hf", "O", "O", "O", "O", "O", "O", "Hf", "O", "O", "Hf", "O", "Hf", "Hf", "O", "Hf", "O", "O", "O", "Hf", "O", "H", "H", "O", "H", "H", "O", "H", "H", "O", "Hf", "O", "O", "O", "O", "O", "Hf", "Hf", "O", "O", "Hf", "O", "O", "Hf", "O", "O", "O", "O", "Hf", "O", "Hf", "O", "Hf", "O", "O", "O", "O", "Hf", "O", "Hf", "O", "Hf", "Hf", "O", "O", "O", "Hf", "O", "O", "O", "Hf", "O", "O", "Br", "H", "Br", "H", "H", "Br", "Br", "H"], "positions": [[4.261, 1.958, 4.916], [9.528, 8.735, 4.066], [10.165, 4.413, 4.75], [1.026, 4.792, 4.981], [-0.088, 9.996, 4.558], [4.146, 7.474, 2.655], [6.901, 8.256, 4.61], [1.971, 3.436, 3.627], [3.057, 7.979, 4.209], [5.046, 4.194, 6.951], [2.333, 1.742, 4.914], [5.618, 2.347, 6.356], [9.872, 0.572, 5.287], [7.57, 2.533, 5.751], [1.544, 9.102, 3.87], [0.983, 5.385, 6.872], [2.018, 6.307, 4.3], [8.725, 8.243, 5.782], [9.403, 6.454, 6.39], [8.717, 4.309, 6.109], [5.617, 9.168, 6.042], [10.53, 9.066, 6.431], [4.279, 2.08, 8.061], [5.564, 0.263, 6.567], [1.72, 0.124, 5.932], [3.958, 7.954, 6.117], [6.887, 7.56, 6.973], [8.797, 1.012, 6.78], [7.66, 9.826, 6.836], [9.74, 2.813, 7.216], [-0.152, 6.857, 7.828], [7.726, 4.499, 7.956], [0.732, 10.249, 7.7], [0.517, 3.438, 7.92], [1.548, 3.061, 6.13], [6.206, 5.764, 7.69], [1.466, 8.172, 7.661], [6.846, 1.814, 8.203], [5.192, 9.052, 8.168], [3.387, 7.977, 8.179], [6.962, 5.309, 5.578], [6.879, 6.044, 4.958], [6.892, 8.544, 3.691], [1.034, 0.885, 3.479], [0.503, 1.544, 3.021], [2.618, 3.776, 3.006], [4.565, 9.685, 4.312], [4.377, 10.627, 4.22], [3.936, 6.808, 2.0], [4.172, 6.154, 8.341], [4.037, 3.972, 8.823], [9.363, 8.092, 8.77], [9.969, 0.175, 8.257], [10.3, 5.084, 8.641], [5.811, 4.351, 9.598], [2.815, 10.222, 8.567], [5.182, 0.34, 8.655], [7.335, 8.7, 8.737], [0.982, 1.47, 8.319], [3.822, 2.822, 10.606], [7.429, 3.179, 9.572], [-0.033, 3.14, 10.078], [0.393, 6.923, 9.957], [4.45, 5.192, 12.935], [6.744, 6.862, 9.403], [0.451, 9.846, 9.722], [4.452, 0.218, 10.607], [6.678, 10.441, 9.539], [10.777, 1.059, 9.985], [8.305, 4.693, 10.796], [10.313, 5.108, 10.622], [8.842, 1.749, 10.232], [2.309, 10.162, 10.62], [2.064, 4.06, 9.184], [6.503, 1.882, 11.002], [7.879, 8.633, 10.862], [2.973, 8.164, 10.222], [10.047, 8.543, 10.669], [6.078, 6.182, 12.515], [7.466, 6.542, 11.215], [5.626, 3.448, 12.944], [7.911, 0.233, 11.145], [4.755, 1.78, 11.948], [1.662, 1.163, 10.914], [9.566, 10.462, 11.271], [0.954, 5.056, 11.703], [1.855, 3.232, 11.143], [9.478, 6.791, 11.612], [3.489, 5.373, 11.191], [0.917, 8.597, 11.952], [2.054, 6.746, 11.338], [2.998, 6.833, 13.16], [3.133, 3.209, 12.923], [4.211, 5.198, 15.502], [2.698, 3.002, 13.767], [2.954, 10.695, 13.36], [2.885, 7.233, 14.03], [0.892, 8.918, 12.866], [10.904, 2.543, 13.063], [6.828, 0.083, 13.501], [6.588, 3.528, 12.91]], "held_atoms": [0, 1, 2, 3, 4, 5, 6, 7, 8, 9, 10, 11, 12, 13, 14, 15, 16, 17, 18, 19, 20, 21, 22, 23, 24, 25, 26, 27, 28, 29, 30, 31, 32, 33, 34, 35, 36, 37, 38, 39, 40, 41, 42, 43, 44, 45, 46, 47, 48], "kicked_atoms": [99], "direction_of_the_kick": [0, 0, 1], "moves_of_over_0.2_Å_by_the_end_of_the_trial_at_6.526_eV": {"O 74": [0.08, -0.27, 0.59], "Br 99": [0.11, 0.17, 3.26], "H 100": [-0.11, -0.13, 0.29]}}, "notes_on_the_results": {"doubts": ["At 6.526 eV, Br came clear with no moment, though it has an odd number of electrons when neutral. So it's probably an ion there, and the binding that remains, 1.55 eV (24% of the kick), includes the cost of making it neutral. As an ion, it may leave after a weaker kick."]}, "run_times": ["r²SCAN relaxation in VASP (101 atoms): 466 s on 32 vCPUs (AMD EPYC).", "single point in VASP (r²SCAN), 7 runs (100 to 101 atoms): 331 to 984 s each on 32 vCPUs (AMD EPYC, Intel Xeon).", "single points of a free atom or molecule in VASP, in several spin states (r²SCAN) (1 atoms): 54 s on 16 vCPUs (AMD EPYC).", "a leg of a r²SCAN trajectory in VASP, 4 runs (101 atoms): 3,036 to 4,607 s each on 32 vCPUs (AMD EPYC).", "single points in VASP (r²SCAN, r²SCAN+rVV10, PBEsol, RPBE), 2 runs (100 to 101 atoms): 166 to 317 s each on 32 vCPUs (AMD EPYC).", "single points of a free atom or molecule in VASP, in several spin states (r²SCAN, r²SCAN+rVV10, PBEsol, RPBE) (1 atoms): 83 s on 16 vCPUs (AMD EPYC).", "r²SCAN single point in VASP, with Bader's charges by critic2 (101 atoms): 121 s on 32 vCPUs (AMD EPYC).", "single points in VASP (r²SCAN, HSE06), 2 runs (100 to 101 atoms): 905 to 1,953 s each on 32 vCPUs (AMD EPYC, Intel Xeon).", "single points of a free atom or molecule in VASP, in several spin states (r²SCAN, HSE06) (1 atoms): 62 s on 16 vCPUs (Intel Xeon)."]}